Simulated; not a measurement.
{"formula": "Ba4InIrO8", "space_group": "Cmmm", "property": "refractive index and optical absorption", "method": {"name": "r²SCAN by independent particles, moved to HSE06's gap, without excitons, local fields, phonons or spin–orbit coupling", "program": "dft", "known_error": "We have no test on magnets, and in our tests on 54 other crystals with direct gaps over 1.2 eV, it missed the refractive index measured below the gap by 3% on average."}, "notes": ["Spin–orbit coupling, which is left out, may change the gap and this spectrum.", "The onsets share the error of HSE06's gap. In our one test on a magnet of a 4d or 5d metal HSE06's gap was about 2 eV wider than the measured one, and in 44 magnetic insulators of 3d metals it missed by 0.7 eV on average.", "The remaining notes are on the crystal's structure and ground state.", "The magnetic orders were compared without spin–orbit coupling, which is strong on Ir, and can change which is lowest.", "r²SCAN can choose the wrong magnetic order, or give one to a crystal that really has none."], "caution": "Some of these results are doubtful; see the notes after them.", "structure": {"cell": {"a": 5.904, "b": 13.144, "c": 5.906}, "sites": [["Ba", "4i", 0, 0.3572, 0], ["Ba", "4j", 0, 0.1421, 0.5], ["In", "2a", 0, 0, 0], ["Ir", "2c", 0.5, 0, 0.5], ["O", "4i", 0, 0.1606, 0], ["O", "4j", 0, 0.3515, 0.5], ["O", "8o", 0.2582, 0, 0.2645]], "relaxed_in": "r²SCAN", "starting_structure": "a guess, made by putting other elements into another crystal's structure, and relaxing or resizing it with learned potentials"}, "values": {"refractive_index_at_long_wavelengths": 2.14, "electronic_permittivity": 4.56, "refractive_index_at_589_nm": 2.27, "refractive_index_at_589_nm_by_polarisation": {"along a": 2.25, "along b": 2.33, "along c": 2.22}, "birefringence_at_long_wavelengths": 0.104, "birefringence_at_589_nm": 0.139, "abbe_number": null, "onset_of_direct_absorption_at_1_per_μm_eV": 1.7, "onset_above_band_gap_eV": 0.11, "onset_of_direct_absorption_at_10_per_μm_eV": 2.52, "direct_absorption_at_589_nm_per_μm": 1.4, "efficiency_of_an_ideal_solar_cell_0.5_μm_thick_by_direct_absorption_percent": 11.0}, "ground_state": {"method": "r²SCAN", "program": "dft", "energy_above_hull_meV_per_atom": 0, "magnetic_order": "antiferromagnetic"}, "notes_on_the_results": {"notes": ["Every transition is moved up by 1.26 eV, which makes the least direct gap 1.67 eV, as in HSE06. The band gap in HSE06 is 1.59 eV, and without phonons nothing is absorbed between the two.", "The transition across r²SCAN's least direct gap is forbidden or nearly so: its Kane energy 2|p|²/m is under 0.01 eV. No transition at that point up to 3.0 eV higher has a mean Kane energy of 1 eV.", "Some polarisation reaches 1 per μm at 1.68 eV, but from 2.24 to 2.47 eV none does, and only at 2.50 eV do they all. By axis, it is first reached at 1.73 eV along a, 1.68 eV along b and 2.48 eV along c. In between, the strongest absorption falls back to 0.00 per μm, at 1.95 eV.", "Up to 9 eV, the mean ε₂, smoothed, has 5 peaks, of which the lowest in energy and the most prominent are 0.81 at 2.5 eV, 2.2 at 3.3 eV, 3.4 at 4.4 eV and 3.3 at 6.3 eV.", "Light of 589 nm lies above the direct gap, so the index there is the real part of a complex one, which we haven't tested and which can change fast with the wavelength. The mean index rises by 0.0832 from 656 to 486 nm, for an Abbe number of 15.1, which doesn't count, since the crystal absorbs at or near those wavelengths.", "Sunlight (AM1.5G) offers 25.9 mA/cm² above the band gap of 1.59 eV, of which a film 500 nm thick on a mirror, with no reflection at its front, absorbs 9.4 by direct transitions. With only the radiative loss of a perfect absorber with that gap, a film's efficiency would be 11.0%. That is as uncertain as the absorption near the edge.", "The shift exceeds the gap that it corrects, so the strength of the absorption near the edge is uncertain. Where that absorption is strong, the index is uncertain too, even at long wavelengths. In a magnet one shift for all transitions is crude, and those within an ion's own shell, which colour many such crystals, are missing. If p, d or f levels of Ir form a band edge, spin–orbit coupling mixes them, which can brighten a weak or forbidden transition, though not one that parity forbids, and can shrink the spread between polarisations.", "The order of its spins splits polarisations that the given structure makes alike, so the spread of the onsets is unsure, and the birefringence may owe something to that order.", "A weaker band lies below the main absorption, and the onset at 1 per μm may be either's.", "HSE06 can hold up moments and open a false gap in a compound of a 4d or 5d metal that is really a metal, as many ruthenates and molybdates are.", "The remaining notes are on the crystal's structure and ground state.", "Without a U, the gap in r²SCAN of a compound with moments on an open d shell can be several times too narrow.", "By the formula's charges, its Ir has four 5d electrons, and in an octahedron spin–orbit coupling usually leaves such an ion with no moment (J = 0). So the real crystal may well have no moments on Ir, and no order of them. In our tests K₂OsBr₆ and Ba₂YIrO₆ kept their moments even with the coupling, though both are really non-magnetic (Warzanowski et al., doi:10.1103/PhysRevB.108.125120, 2023; and Hammerath et al., arXiv:1707.06027, 2017)."]}, "run_times": {"this_property": ["HSE06 single point with band energies (28 atoms, 18 k-points, bands at 5 k-points, spin-polarised): 77 s on 16 vCPUs (AMD EPYC).", "r²SCAN single point with independent-particle optics, 2 runs (28 atoms, 150 k-points, spin-polarised): 67 s (1 k-point for the optics, 83 empty bands) and 73 min (143 empty bands) on 16 vCPUs (AMD EPYC).", "Together these used 20 vCPU-hours."]}}